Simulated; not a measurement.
{"formula": "Rb3Ba2PaS6", "space_group": "C2/m", "property": "band gap", "method": {"name": "HSE06, without phonons or spin–orbit coupling, but for the values that name the coupling", "program": "dft", "known_error": "In our three tests on gaps that end in an empty f level, HSE06 without spin–orbit coupling lay 0 to 1.1 eV above the measured optical gap."}, "notes": ["The change that spin–orbit coupling makes to the gap is from HSE06 made self-consistent with it.", "Coordinates of k are in the reciprocal axes of the conventional cell.", "The remaining notes are on the crystal's structure and ground state.", "Few compounds of Pa have been made, so a missing competing phase is likelier than usual."], "values": {"band_gap_eV": 3.36, "gap_type": "direct", "valence_top_at": "zone-boundary point k = (0, 1, 0.5)", "conduction_bottom_at": "zone-boundary point k = (0, 1, 0.5)", "least_direct_gap_eV": 3.36, "band_gap_with_spin_orbit_eV": 3.26, "least_direct_gap_with_spin_orbit_eV": 3.26}, "structure": {"cell": {"a": 7.67, "b": 13.24, "c": 7.943, "beta": 108.9}, "sites": [["Rb", "2a", 0, 0, 0], ["Rb", "4g", 0, 0.3277, 0], ["Ba", "4h", 0, 0.166, 0.5], ["Pa", "2d", 0, 0.5, 0.5], ["S", "4i", 0.2816, 0, 0.7033], ["S", "8j", 0.2123, 0.3554, 0.703]], "relaxed_in": "r²SCAN+rVV10", "starting_structure": "a calculated one from the Alexandria database"}, "ground_state": {"method": "r²SCAN+rVV10", "program": "dft", "energy_above_hull_meV_per_atom": 0, "band_gap_eV": 2.31, "band_gap_with_spin_orbit_eV": 2.19, "magnetic_order": "none"}, "notes_on_the_results": {"notes": ["The valence bands are as high at the zone-boundary point k = (0.5, 0.5, −0.5), to within 0.01 eV."]}, "run_times": {"this_property": ["HSE06 single point with band energies, 2 runs (12 atoms): 67 s (12 k-points, bands at 2 k-points) and 3.0 min (3×3×3 k-mesh, bands at 7 k-points) on 16 vCPUs (Intel Xeon).", "HSE06+SOC single point with band energies (12 atoms, 12 k-points, bands at 2 k-points): 8.2 min on 16 vCPUs (Intel Xeon).", "Together these used 3.3 vCPU-hours."]}}